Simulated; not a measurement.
{"formula": "Co4ZnGe2", "space_group": "R-3m", "property": "magnetic ground state among collinear orders", "method": {"name": "r²SCAN", "program": "dft", "known_error": "On metals of V to Ni other than oxides and halides in our tests, it told rightly whether a magnet has a net moment or is an antiferromagnet in 82 of 96, made strong magnets' net moments 14% too large on average, and gave moments to 13 of 22 that have no magnetic order. Its competing phases and elements may have used any of our builds. Put on one zero, their energies agreed within 0.13 meV per atom in nine of ten, but about one magnetic run in fifty ended in another state."}, "notes": ["The moments are spins alone, and a site's is that within a sphere whose radius is about 0.4 of its atom's shortest bond.", "A label such as Co1 counts that element's sites, in the structure's order.", "r²SCAN puts the magnetic metals Cr, Fe and Co too low in energy beside many of their compounds, so one that has been made can seem unstable, most of all where that element is among its competing phases.", "Plain r²SCAN's moments in the antiferromagnetic metals that we tested were about right where the measured ones are large, but 1 to 2 μB too high where those are about 2 μB or less. Plain r²SCAN also gives moments, small or large, to many metals that have no magnetic order."], "caution": "Some of these results are doubtful; see the notes after them.", "structure": {"cell": {"a": 3.919, "c": 19.288}, "sites": [["Co", "6c", 0, 0, 0.1258], ["Co", "6c", 0, 0, 0.3767], ["Zn", "3a", 0, 0, 0], ["Ge", "6c", 0, 0, 0.2456]], "relaxed_in": "r²SCAN", "starting_structure": "a calculated one from the Alexandria database"}, "values": {"magnetic_order": "antiferromagnetic", "kind_of_order_is_decided_in_this_method": true, "net_moment_μB_per_formula_unit": 0.0, "site_moments_μB": {"Co1": [0.58, -0.58], "Co2": [0.63, -0.63]}, "list_of_orders": [{"order": "the ground state's order (spins opposed in 1/3 of the Co1–Co1 pairs at 2.75 Å, 2/3 of the Co1–Co2 pairs at 2.77 Å and 1/3 of the Co2–Co2 pairs at 2.80 Å)", "energy_meV_per_magnetic_atom": -2.8}, {"order": "spins opposed in all of the Co1–Co1 pairs at 2.75 Å, none of the Co1–Co2 pairs at 2.77 Å and all of the Co2–Co2 pairs at 2.80 Å", "energy_meV_per_magnetic_atom": -1.2}, {"order": "spins opposed in 2/3 of the Co1–Co1 pairs at 2.75 Å, 1/3 of the Co1–Co2 pairs at 2.77 Å and 2/3 of the Co2–Co2 pairs at 2.80 Å", "energy_meV_per_magnetic_atom": -0.2}, {"order": "spins opposed in none of the Co1–Co1 pairs at 2.75 Å, all of the Co1–Co2 pairs at 2.77 Å and none of the Co2–Co2 pairs at 2.80 Å", "energy_meV_per_magnetic_atom": 0}]}, "ground_state": {"method": "r²SCAN", "program": "dft", "energy_above_hull_meV_per_atom": 177}, "notes_on_the_results": {"notes": ["By their coarse meshes of k-points, the list's energies can be several meV off.", "Spins are opposed in 1/3 of the Co1–Co1 pairs at 2.76 Å and in 2/3 of the Co1–Co2 pairs at 2.77 Å. The spins form (012) layers 1.6 Å apart, two up and two down. DFT often gives a metal weak moments that the real one lacks, so this one's may not be real.", "This is the lowest state found from 19 collinear starts. The list's distances and energies, per Co, are from rougher runs with fewer k-points, on the structure relaxed from parallel spins. With the two compared states relaxed and with the full k-points, this state lies 2.5 meV per Co below the state that parallel spins led to. Some spins of a parallel start turned over by themselves, so there is no relaxed parallel state to compare with. The list leaves out further states, from +1.2 up."]}}